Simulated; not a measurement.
{"subject": "A step of wet etching: the Si–H bond of Si–H at a corner of a ten-atom cage cut from silicon and capped with H, as on a (111) face, attacked in water by peracetic acid, as an oxidant, with 3 further water molecules", "context": "The cluster is a free molecule that stands for one site of silicon, with no lattice to hold it. The etchant is met in mixtures of HF, H₂O₂ and acetic acid. Clusters and etchants are crossed systematically, so this needn't be a workable etch, and one step's rate isn't a film's etch rate.", "cluster_smiles": "[SiH2]1[SiH]2[SiH2][SiH]3[SiH2][SiH]1[SiH2][Si:1]([H:2])([SiH2]2)[SiH2]3", "etchant_smiles": "[OH:3][O:4]C(C)=O", "numbered_atoms": "1 is the centre, 2 leaves it, and 3 or an atom like it attacks, and parts from 4. Protons on N, O, S and halogens are free to move, so the names are of the starting forms.", "total_charge": 0, "method": {"search": "A learned potential (OrbMol-v2), with a correction for the solvent that we fitted to DFT, searched at random for the complexes, intermediates and saddles, with protons passing directly or by way of the other molecules. It kept only paths on which the named etchant breaks the named bond, though a water may bind the centre too, and which leave the cluster's other bonds whole. So an attack by another of the molecules, on another bond or on a capping group may be faster. Most of that search ran on a quicker network that we taught to copy the potential, which then refined the lowest. A further search sought only a 1,2-shift, in which the oxidant's O binds one end of the bond, and the other end moves on to it as the oxidant splits. All structures are closed shells, so no path by way of radicals, or of the solid's own electrons and holes, was searched.", "structures_and_vibrations": "B3LYP-D4 in PySCF, in a C-PCM continuum of water with SMD's radii (but at least 2 Å for metals), then converged the lowest candidates, followed each saddle downhill to both its ends by relaxations in short steps, and gave the vibrations, by differences of its forces. Its basis is def2-SVP on H to F, and def2-TZVP on heavier atoms without the main groups' f functions, with diffuse functions on N, chalcogens and halogens. Every structure, vibration and energy here is from DFT or beyond. ", "energies": "Final energies are single points by PySCF, in the def2-TZVPD basis with density fitting, in SMD's continuum of water at 25 °C, with SMD18's radii for Br and I and at least 2 Å for each metal. Elements past Kr have def2's scalar-relativistic core potentials, and there is no other relativity, no spin–orbit coupling and no counterpoise correction. The second continuum is C-PCM, with 1.2 times the van der Waals radii (1.32 Å for H, and at least 2.4 Å for metals) and no surface tensions. The values in a vacuum are on the same structures. There most ions with two or more negative charges don't bind their last electrons, which only the basis holds in. CCSD(T) is a composite estimate of its basis limit in a vacuum, with ωB97M-V's solvation energy added: Hartree–Fock in quadruple zeta, MP2's correlation extrapolated from triple and quadruple zeta (both by PySCF), and Psi4's DLPNO-CCSD(T) less its local MP2 in triple zeta, with its normal cut-offs, but for a tight one on pairs and looser ones on triples. The bases are jun-cc-pV(n+d)Z for H, B to F and Al to Cl, cc-pwCVnZ for the d block, and aug-cc-pwCVnZ less its highest diffuse shell for the heavier p block, with core potentials from Cu on. The d block's outer cores and the heavier p block's d shells are correlated, and other cores are frozen. On 14 small reactions of ours, the local approximation was 0.014 eV (0.6% of their mean size) from canonical CCSD(T) on average, and at most 0.04 eV (3%), and bound every complex a little too weakly.", "charges_and_bond_orders": "Charges, Wiberg's bond orders (both in intrinsic atomic orbitals) and frontier levels are ωB97M-V's in SMD. Atoms are numbered by their lines in that point's own structure, and angles are in degrees.", "free_energies": "A free energy adds to each method's energy the zero-point and thermal terms of a rigid rotor and harmonic oscillator, with Grimme's free-rotor entropy for soft modes, at 1 mol/L. Each state is the lowest arrangement that was found for it, with no symmetry number or entropy of conformers, so values are for one bond. Changes of conformer and of hydrogen bonds, the moves of protons away from an intermediate's centre or within the reactants' and products' complexes, and a metal's uptake of water are all taken to be fast.", "barriers_and_rates": "The barrier is the largest rise in free energy along the path, from the separate reactants, their complex, or any intermediate that is reached before that rise's top. B3LYP-D4, with estimated thermal terms, judges which minima off the path are so reached. But where such a minimum seemed deep enough to raise the barrier, and its way in lay within about 30 kJ/mol of that top, ωB97M-V at 25 °C settles it for all methods. Every method's barrier is along the path that is lowest by ωB97M-V, which needn't be its own lowest. Rates are Eyring's, with no tunnelling or recrossing. The continuum is that of pure water at 25 °C at every temperature, which is a rough stand-in for a hot or concentrated bath, and its own entropy is counted in the energy. Bringing molecules together costs a gas's entropy here, so a barrier from the separate reactants probably grows too fast with temperature, by roughly 15 kJ/mol in 100 K, and these rates give no reliable activation energy."}, "known_errors": "These calculations missed their check against measurements, in every method. On 31 measured rates of molecules in water, ωB97M-V's barriers are 13 kJ/mol (17%) off on average, which is over a hundredfold in rate. It orders 49 of 53 clearly different pairs of molecules' rates rightly, but its differences are about as far off as the measured ones are large. Against 19 etch rates of Si, Ge and their compounds, each taken as one site's barrier, it's 27 kJ/mol (30%) off, and orders only 16 of 21 clear pairs rightly, so it doesn't predict selectivities. Its 22 activation energies are 30 kJ/mol (51%) too low on average. No molecule tested an oxidation, fluoride's attack on Si, or any bond of Si or Ge but Si–O, and nothing tested HfO₂, ZrO₂, a low-k film or any III–V compound but AlN. For Si–Si and Si–H bonds, ωB97M-V's barriers are 4 kJ/mol (5%) off on average against five etch rates of silicon, in baths with no oxidant. In our oxidations by peroxides, ωB97M-V is on average 14 kJ/mol (about 12% of the barrier) above CCSD(T) at 100 highest saddles whose O–O is over 1.7 Å, by up to 49, but on average level with it at 292 shorter ones. So a barrier with a long O–O is probably too high, and its choice between two mechanisms with unlike O–O lengths is unreliable. The products' complex is the lowest oxidised form that was found, which may lie further steps beyond the last saddle. In our own tests, three new searches in place of the one, with an earlier and less thorough way of following them up, moved 102 barriers by 4 kJ/mol (6%) on average, 13 of them by over 10, and by at most 26. Converging and vibrating the structures again in a triple-zeta basis on every atom moved 21 smaller cases' barriers by 1.2 kJ/mol (1.4%) on average, and by at most 4. The forces leave out the grid's response. Adding it, on a finer grid, moved 34 structures' free energies by 0.3 kJ/mol on average (0.4% of a typical barrier), and by at most 3.", "separate_reactants": {"about": "The zero of every level is the cluster alone at 1 mol/L, and the etchant together with its waters at 1 mol/L, each in the continuum.", "cluster": {"centre": "Si8", "centre's_charge": 0.03, "centre's_neighbours": [{"atoms": "Si8–H22", "group": "H, which leaves", "length_ang": 1.492, "bond_order": 0.96, "charge": -0.08}, {"atoms": "Si8–Si7", "group": "SiH₂(Si)", "length_ang": 2.347, "bond_order": 0.99, "charge": 0.24, "angle_from_the_leaving_atom": 110}, {"atoms": "Si8–Si9", "group": "SiH₂(Si)", "length_ang": 2.347, "bond_order": 0.99, "charge": 0.24, "angle_from_the_leaving_atom": 110}, {"atoms": "Si8–Si10", "group": "SiH₂(Si)", "length_ang": 2.347, "bond_order": 0.99, "charge": 0.24, "angle_from_the_leaving_atom": 110}], "highest_filled_eV": -9.508, "lowest_empty_eV": 0.382}, "etchant_with_its_waters": {"molecules": "C₂H₄O₃ + 3 H₂O", "highest_filled_eV": -11.032}}, "mechanism": "oxidation in one step", "lowest_path_found": [{"point": "the reactants' complex", "molecules": "Si₁₀H₁₆ + C₂H₄O₃ + 3 H₂O", "free_energy_at_25_C_kJ_per_mol": {"ωB97M-V": 22.2, "PBE0-D3(BJ)": 20.7, "r²SCAN-D4": 24.1, "LC-ωPBE-D3(BJ)": 19.4, "ωB97M-V in C-PCM": 33.8}, "energy_without_thermal_terms_by_ωB97M-V_kJ_per_mol": -32.9, "centre": "Si8", "centre's_charge": 0.04, "centre's_neighbours": [{"atoms": "Si8–H9", "group": "H, which leaves", "length_ang": 1.492, "bond_order": 0.96, "charge": -0.08}, {"atoms": "Si8–Si7", "group": "SiH₂(Si)", "length_ang": 2.347, "bond_order": 0.99, "charge": 0.24, "angle_from_the_leaving_atom": 110}, {"atoms": "Si8–Si10", "group": "SiH₂(Si)", "length_ang": 2.347, "bond_order": 0.99, "charge": 0.24, "angle_from_the_leaving_atom": 110}, {"atoms": "Si8–Si11", "group": "SiH₂(Si)", "length_ang": 2.348, "bond_order": 0.99, "charge": 0.24, "angle_from_the_leaving_atom": 110}]}, {"point": "saddle 1", "what": "Between the two ends of its descents, Si8–O12 forms, H9–O12 forms, Si8–H9 breaks, O12–O13 breaks, H35 moves from O12 to O17, H39 moves from O17 to O19, H42 moves from O18 to O16 and H44 moves from O19 to O18.", "unstable_mode_per_cm": "780i", "that_mode_mostly_changes": ["H9–O12", "Si8–H9"], "free_energy_at_25_C_kJ_per_mol": {"ωB97M-V": 138.6, "PBE0-D3(BJ)": 104.9, "r²SCAN-D4": 70.3, "LC-ωPBE-D3(BJ)": 156.8, "ωB97M-V in C-PCM": 146.4}, "energy_without_thermal_terms_by_ωB97M-V_kJ_per_mol": 93.9, "centre": "Si8", "centre's_charge": 0.06, "centre's_neighbours": [{"atoms": "Si8–H9", "group": "H, which leaves", "length_ang": 1.592, "bond_order": 0.64, "charge": 0.02}, {"atoms": "Si8–Si7", "group": "SiH₂(Si)", "length_ang": 2.341, "bond_order": 0.99, "charge": 0.26, "angle_from_the_leaving_atom": 108}, {"atoms": "Si8–Si10", "group": "SiH₂(Si)", "length_ang": 2.343, "bond_order": 0.99, "charge": 0.26, "angle_from_the_leaving_atom": 104}, {"atoms": "Si8–Si11", "group": "SiH₂(Si)", "length_ang": 2.342, "bond_order": 0.99, "charge": 0.24, "angle_from_the_leaving_atom": 110}, {"atoms": "Si8–O12", "group": "OH(O)", "length_ang": 2.947, "bond_order": 0.11, "charge": -0.44, "hydrogen_bonds_accepted": 0, "angle_from_the_leaving_atom": 5}], "other_changing_bonds": [{"atoms": "H9–O12", "length_ang": 1.366, "bond_order": 0.28}, {"atoms": "O12–O13", "length_ang": 1.755, "bond_order": 0.61}]}, {"point": "the products' complex", "molecules": "Si₁₀H₁₆O + C₂H₄O₂ + 3 H₂O", "free_energy_at_25_C_kJ_per_mol": {"ωB97M-V": -379.1, "PBE0-D3(BJ)": -377.8, "r²SCAN-D4": -373.7, "LC-ωPBE-D3(BJ)": -382.0, "ωB97M-V in C-PCM": -373.8}, "energy_without_thermal_terms_by_ωB97M-V_kJ_per_mol": -443.5, "centre": "Si8", "centre's_charge": 0.52, "centre's_neighbours": [{"atoms": "Si8–H9", "group": "H(O), which leaves", "length_ang": 2.303, "bond_order": 0, "charge": 0.38}, {"atoms": "Si8–Si7", "group": "SiH₂(Si)", "length_ang": 2.354, "bond_order": 0.95, "charge": 0.19}, {"atoms": "Si8–Si10", "group": "SiH₂(Si)", "length_ang": 2.345, "bond_order": 0.97, "charge": 0.22}, {"atoms": "Si8–Si11", "group": "SiH₂(Si)", "length_ang": 2.352, "bond_order": 0.95, "charge": 0.2}, {"atoms": "Si8–O12", "group": "OH", "length_ang": 1.682, "bond_order": 0.73, "charge": -0.85, "hydrogen_bonds_accepted": 2}]}], "barrier": {"at_25_C_kJ_per_mol": {"ωB97M-V": 138.6, "PBE0-D3(BJ)": 104.9, "r²SCAN-D4": 70.3, "LC-ωPBE-D3(BJ)": 156.8, "ωB97M-V in C-PCM": 146.4}, "range_over_the_methods_kJ_per_mol": 86.5, "that_range_as_percent_of_ωB97M-V's_barrier": 62, "by_ωB97M-V_it_runs": "from the separate reactants to saddle 1", "its_parts_by_ωB97M-V_kJ_per_mol": {"energy_in_a_vacuum": 108.5, "the_continuum": -14.6, "zero_point_energy": -6.2, "thermal_enthalpy": 3.7, "minus_T_times_entropy": 47.2}, "the_same_rise_by_the_structures'_B3LYP-D4_kJ_per_mol": 97.8}, "rates": [{"celsius": 25, "barrier_by_ωB97M-V_kJ_per_mol": 138.6, "log10_of_the_rate_per_second_with_1_mol_per_L_of_etchant": {"ωB97M-V": -11.5, "PBE0-D3(BJ)": -5.6, "r²SCAN-D4": 0.5, "LC-ωPBE-D3(BJ)": -14.7, "ωB97M-V in C-PCM": -12.9}, "log10_of_the_dilute_rate_constant_from_the_separate_reactants_by_ωB97M-V_L_per_mol_s": -11.5}, {"celsius": 80, "barrier_by_ωB97M-V_kJ_per_mol": 148.1, "log10_of_the_rate_per_second_with_1_mol_per_L_of_etchant": {"ωB97M-V": -9.0, "PBE0-D3(BJ)": -4.1, "r²SCAN-D4": 1.1, "LC-ωPBE-D3(BJ)": -11.7, "ωB97M-V in C-PCM": -10.2}}], "another_path": {"mechanism": "oxidation in several steps", "points": ["the reactants' complex", {"point": "saddle 2", "what": "Between the two ends of its descents, Si8–O12 forms.", "unstable_mode_per_cm": "50i", "that_mode_mostly_changes": ["Si8–O12"], "free_energy_at_25_C_kJ_per_mol": {"ωB97M-V": 112.4, "PBE0-D3(BJ)": 115.3, "r²SCAN-D4": 112.3, "LC-ωPBE-D3(BJ)": 116.5, "ωB97M-V in C-PCM": 133.6}, "energy_without_thermal_terms_by_ωB97M-V_kJ_per_mol": 58.3, "centre": "Si8", "centre's_charge": 0.14, "centre's_neighbours": [{"atoms": "Si8–H9", "group": "H, which leaves", "length_ang": 1.492, "bond_order": 0.93, "charge": -0.11}, {"atoms": "Si8–Si7", "group": "SiH₂(Si)", "length_ang": 2.385, "bond_order": 0.93, "charge": 0.17, "angle_from_the_leaving_atom": 101}, {"atoms": "Si8–Si10", "group": "SiH₂(Si)", "length_ang": 2.342, "bond_order": 0.99, "charge": 0.24, "angle_from_the_leaving_atom": 115}, {"atoms": "Si8–Si11", "group": "SiH₂(Si)", "length_ang": 2.342, "bond_order": 0.99, "charge": 0.26, "angle_from_the_leaving_atom": 115}, {"atoms": "Si8–O12", "group": "O(O)", "length_ang": 2.647, "bond_order": 0.08, "charge": -0.68, "hydrogen_bonds_accepted": 0, "angle_from_the_leaving_atom": 72}], "other_imaginary_modes_counted_as_real_per_cm": ["90i"]}, {"point": "intermediate 1", "what": "an adduct", "molecules": "Si₁₀C₂H₁₉O₃⁻ + H₃O⁺ + 2 H₂O", "free_energy_at_25_C_kJ_per_mol": {"ωB97M-V": 96.1, "PBE0-D3(BJ)": 95.9, "r²SCAN-D4": 90.2, "LC-ωPBE-D3(BJ)": 103.8, "ωB97M-V in C-PCM": 107.5}, "energy_without_thermal_terms_by_ωB97M-V_kJ_per_mol": 38.1, "centre": "Si8", "centre's_charge": 0.29, "centre's_neighbours": [{"atoms": "Si8–H9", "group": "H, which leaves", "length_ang": 1.501, "bond_order": 0.88, "charge": -0.14}, {"atoms": "Si8–Si7", "group": "SiH₂(Si)", "length_ang": 2.456, "bond_order": 0.81, "charge": 0.09, "angle_from_the_leaving_atom": 93}, {"atoms": "Si8–Si10", "group": "SiH₂(Si)", "length_ang": 2.349, "bond_order": 0.96, "charge": 0.2, "angle_from_the_leaving_atom": 118}, {"atoms": "Si8–Si11", "group": "SiH₂(Si)", "length_ang": 2.349, "bond_order": 0.96, "charge": 0.22, "angle_from_the_leaving_atom": 118}, {"atoms": "Si8–O12", "group": "O(O)", "length_ang": 2.061, "bond_order": 0.26, "charge": -0.53, "hydrogen_bonds_accepted": 1, "angle_from_the_leaving_atom": 78}], "imaginary_modes_counted_as_real_per_cm": ["9i"]}, {"point": "saddle 3", "what": "Between the two ends of its descents, H9–O12 forms, Si8–H9 breaks, O12–O13 breaks and H35 moves from O18 to O16.", "unstable_mode_per_cm": "570i", "that_mode_mostly_changes": ["H9–O12", "O12–O13"], "free_energy_at_25_C_kJ_per_mol": {"ωB97M-V": 141.0, "PBE0-D3(BJ)": 123.1, "r²SCAN-D4": 92.5, "LC-ωPBE-D3(BJ)": 162.3, "ωB97M-V in C-PCM": 152.6}, "energy_without_thermal_terms_by_ωB97M-V_kJ_per_mol": 88.6, "centre": "Si8", "centre's_charge": 0.39, "centre's_neighbours": [{"atoms": "Si8–H9", "group": "H, which leaves", "length_ang": 1.559, "bond_order": 0.66, "charge": -0.1}, {"atoms": "Si8–Si7", "group": "SiH₂(Si)", "length_ang": 2.434, "bond_order": 0.82, "charge": 0.11, "angle_from_the_leaving_atom": 85}, {"atoms": "Si8–Si10", "group": "SiH₂(Si)", "length_ang": 2.355, "bond_order": 0.94, "charge": 0.18, "angle_from_the_leaving_atom": 124}, {"atoms": "Si8–Si11", "group": "SiH₂(Si)", "length_ang": 2.35, "bond_order": 0.95, "charge": 0.2, "angle_from_the_leaving_atom": 120}, {"atoms": "Si8–O12", "group": "O(O)", "length_ang": 1.829, "bond_order": 0.43, "charge": -0.55, "hydrogen_bonds_accepted": 1, "angle_from_the_leaving_atom": 62}], "other_changing_bonds": [{"atoms": "H9–O12", "length_ang": 1.772, "bond_order": 0.17}, {"atoms": "O12–O13", "length_ang": 1.67, "bond_order": 0.69}, {"atoms": "O16–H35", "length_ang": 1.535, "bond_order": 0.17}, {"atoms": "O18–H35", "length_ang": 1.025, "bond_order": 0.65}]}, "the products' complex"], "barrier_at_25_C_kJ_per_mol": {"ωB97M-V": 141.0, "PBE0-D3(BJ)": 123.1, "r²SCAN-D4": 112.3, "LC-ωPBE-D3(BJ)": 162.3, "ωB97M-V in C-PCM": 152.6}}, "net_reaction": {"about": "That bond's reaction with the neutral reagent, between separate molecules in the continuum with no explicit water, each at 1 mol/L but for water, which is pure. The path's own products may differ from these, as by taking up water. Against eight measured equilibria, ωB97M-V's net reactions are 28 kJ/mol (109%) too favourable for the four in which HF replaces a borate's OH, and 6 (47%) off on average for the rest.", "smiles": "CC(=O)OO + [SiH2]1[SiH]2[SiH2][SiH]3[SiH2][SiH]1[SiH2][SiH]([SiH2]2)[SiH2]3 >> CC(=O)O + O[Si]12[SiH2][SiH]3[SiH2][SiH]([SiH2][SiH]([SiH2]3)[SiH2]1)[SiH2]2", "free_energy_at_25_C_kJ_per_mol": {"ωB97M-V": -398.3, "PBE0-D3(BJ)": -390.1, "r²SCAN-D4": -385.6, "LC-ωPBE-D3(BJ)": -399.4, "CCSD(T)": -405.0, "ωB97M-V in C-PCM": -393.7}, "energy_without_thermal_terms_by_ωB97M-V_kJ_per_mol": -406.6}, "other_saddles_or_held_points": {"about": "These are the structures' own B3LYP-D4 energies, with no thermal terms, above the reactants' complex. None is on the paths above.", "list": [{"between": ["the reactants' complex", "the products' complex"], "is_a_saddle": true, "energy_kJ_per_mol": 107.2, "changing_bonds_ang": ["Si–H 1.56", "Si–O 1.84", "H–O 1.78", "O–O 1.66", "O–H 1.50", "O–H 1.04", "O–H 1.07", "O–H 1.40"]}]}, "starts_in_the_search": 10675, "doubts": ["Some of these results are doubtful; see the notes after them."], "series": ["Si–H on cages cut from silicon, in which what changes is the site", "Si–H at a corner of a ten-atom cage cut from silicon and capped with H, as on a (111) face with each etchant"], "structures_ang": {"the separate cluster": ["Si 2.608 -0.470 -0.555", "Si 1.339 -1.629 1.045", "Si -0.480 -2.666 -0.016", "Si -1.821 -1.046 -1.058", "Si -0.543 0.114 -2.649", "Si 1.279 1.159 -1.601", "Si 0.479 2.664 0.014", "Si -0.793 1.516 1.619", "Si 0.545 -0.113 2.651", "Si -2.605 0.468 0.556", "H 3.126 -1.426 -1.574", "H 3.776 0.179 0.103", "H 2.189 -2.660 1.708", "H -1.287 -3.418 0.986", "H 0.016 -3.638 -1.030", "H -2.979 -1.706 -1.727", "H -0.052 -0.833 -3.688", "H -1.392 1.138 -3.322", "H 2.089 1.896 -2.615", "H -0.364 3.701 -0.643", "H 1.624 3.352 0.674", "H -1.299 2.478 2.642", "H -0.253 -0.840 3.678", "H 1.694 0.539 3.339", "H -3.433 -0.253 1.562", "H -3.466 1.494 -0.097"], "the reactants' complex": ["Si 2.702 0.502 -0.600", "Si 0.406 0.627 -0.134", "Si -0.470 -1.545 -0.020", "Si 0.602 -2.731 1.700", "Si 2.901 -2.847 1.238", "Si 3.798 -0.682 1.104", "Si 3.469 0.415 3.153", "Si 1.175 0.541 3.631", "H 0.970 1.241 4.933", "Si 0.086 1.719 1.918", "Si 0.280 -1.626 3.745", "O -2.901 1.912 -3.492", "O -1.531 1.647 -3.804", "C -1.204 0.341 -3.701", "C 0.211 0.117 -4.137", "O -1.974 -0.520 -3.326", "O -4.248 -0.536 -1.701", "O -3.741 1.148 0.382", "O -2.723 3.105 -1.176", "H 2.916 -0.183 -1.905", "H 3.272 1.875 -0.707", "H -0.274 1.399 -1.210", "H -0.252 -2.249 -1.312", "H -1.934 -1.495 0.241", "H 0.040 -4.111 1.784", "H 3.120 -3.564 -0.050", "H 3.595 -3.616 2.309", "H 5.259 -0.761 0.806", "H 4.170 -0.325 4.239", "H 4.047 1.787 3.089", "H -1.371 1.802 2.219", "H 0.613 3.110 1.837", "H -1.175 -1.552 4.055", "H 0.941 -2.389 4.841", "H -3.104 0.734 0.985", "H 0.188 -0.309 -5.153", "H 0.676 -0.618 -3.465", "H 0.789 1.049 -4.150", "H -4.287 -1.472 -1.453", "H -3.479 -0.468 -2.308", "H -3.913 0.470 -0.321", "H -1.792 3.259 -0.956", "H -3.036 2.414 -0.531", "H -2.817 2.386 -2.595"], "saddle 1": ["Si 2.889 -2.841 -2.843", "Si 1.753 -0.921 -3.578", "Si 3.051 0.983 -3.131", "Si 3.480 1.143 -0.828", "Si 4.624 -0.776 -0.107", "Si 3.338 -2.692 -0.542", "Si 1.309 -2.530 0.634", "Si 0.208 -0.612 -0.136", "H -1.215 -0.546 0.575", "Si -0.286 -0.750 -2.422", "Si 1.439 1.326 0.325", "O -2.309 -0.501 1.392", "O -3.776 -0.456 2.354", "C -4.728 0.193 1.745", "C -6.039 0.141 2.503", "O -4.621 0.786 0.670", "O -1.065 0.811 3.296", "O -2.612 2.472 -0.199", "O -1.423 3.231 2.148", "H 2.064 -4.050 -3.117", "H 4.170 -2.975 -3.590", "H 1.484 -1.022 -5.042", "H 2.335 2.203 -3.597", "H 4.340 0.891 -3.873", "H 4.304 2.356 -0.552", "H 5.926 -0.876 -0.824", "H 4.905 -0.679 1.352", "H 4.072 -3.909 -0.091", "H 1.556 -2.411 2.096", "H 0.459 -3.726 0.387", "H -1.027 0.474 -2.833", "H -1.142 -1.938 -2.683", "H 1.676 1.443 1.788", "H 0.691 2.522 -0.142", "H -1.796 -0.039 2.142", "H -5.938 -0.333 3.487", "H -6.417 1.169 2.612", "H -6.757 -0.428 1.892", "H -1.108 1.732 2.923", "H -0.121 0.601 3.362", "H -2.028 2.044 -0.843", "H -3.249 1.774 0.077", "H -0.617 3.730 1.952", "H -1.799 2.986 1.264"], "the products' complex": ["Si -2.317 1.627 3.406", "Si -0.772 -0.035 4.009", "Si -1.811 -2.137 3.898", "Si -2.580 -2.533 1.716", "Si -4.122 -0.865 1.126", "Si -3.094 1.243 1.225", "Si -1.274 1.286 -0.258", "Si 0.286 -0.370 0.345", "H 1.434 -0.331 -1.651", "Si 1.050 0.018 2.528", "Si -0.759 -2.474 0.233", "O 1.623 -0.293 -0.671", "O 1.007 1.902 -3.572", "C 0.592 0.690 -3.862", "C -0.376 0.628 -5.006", "O 0.944 -0.314 -3.234", "O 4.285 -0.917 -0.357", "O 2.656 2.143 -1.598", "O 5.087 0.994 -2.164", "H -3.462 1.614 4.359", "H -1.672 2.967 3.483", "H -0.286 0.212 5.397", "H -2.955 -2.179 4.850", "H -0.845 -3.199 4.294", "H -3.236 -3.871 1.649", "H -4.633 -1.114 -0.251", "H -5.283 -0.903 2.059", "H -4.077 2.300 0.847", "H -0.621 2.624 -0.225", "H -1.747 1.044 -1.650", "H 1.724 1.345 2.594", "H 2.045 -1.024 2.907", "H 0.217 -3.544 0.588", "H -1.229 -2.729 -1.157", "H 5.865 1.455 -1.816", "H -1.350 1.003 -4.648", "H -0.496 -0.404 -5.355", "H -0.049 1.283 -5.826", "H 3.312 -0.774 -0.422", "H 2.348 1.420 -1.014", "H 4.422 -1.844 -0.607", "H 3.565 1.850 -1.859", "H 1.672 1.939 -2.790", "H 4.910 0.263 -1.520"], "saddle 2": ["Si -3.157 -2.876 -0.487", "Si -2.523 -0.871 0.553", "Si -3.137 0.939 -0.806", "Si -2.153 0.734 -2.926", "Si -2.794 -1.307 -3.890", "Si -2.024 -3.059 -2.533", "Si 0.293 -2.845 -2.189", "Si 0.924 -0.782 -1.172", "H 2.405 -0.941 -1.095", "Si -0.197 -0.941 0.878", "Si 0.192 0.754 -2.781", "O 1.928 1.389 -0.040", "O 0.791 2.229 0.209", "C 0.716 2.741 1.415", "C -0.524 3.557 1.628", "O 1.565 2.566 2.296", "O 4.095 1.055 4.972", "O 3.751 -1.180 1.467", "O 3.726 1.217 2.416", "H -4.631 -2.909 -0.712", "H -2.814 -4.021 0.403", "H -3.207 -0.754 1.876", "H -2.730 2.223 -0.172", "H -4.621 0.964 -0.952", "H -2.608 1.862 -3.792", "H -4.277 -1.379 -4.029", "H -2.209 -1.409 -5.257", "H -2.353 -4.368 -3.172", "H 0.958 -3.013 -3.516", "H 0.729 -4.006 -1.356", "H 0.192 0.062 1.899", "H 0.124 -2.283 1.450", "H 0.671 2.146 -2.589", "H 0.711 0.292 -4.103", "H 4.464 1.873 5.343", "H -0.257 4.497 2.132", "H -1.197 2.992 2.294", "H -1.043 3.761 0.684", "H 3.266 0.912 5.459", "H 3.856 1.162 3.425", "H 3.151 -1.777 1.945", "H 3.416 -1.172 0.554", "H 2.837 1.696 2.231", "H 3.694 0.268 2.038"], "intermediate 1": ["Si 4.221 -0.326 1.298", "Si 2.957 -0.165 -0.671", "Si 2.398 2.074 -1.090", "Si 1.321 3.014 0.770", "Si 2.639 2.741 2.691", "Si 2.902 0.443 3.078", "Si 0.798 -0.621 3.052", "Si -0.553 -0.394 1.014", "H -1.669 -1.225 1.577", "Si 1.020 -1.459 -0.369", "Si -0.734 1.944 1.156", "O -1.899 -0.392 -0.546", "O -1.379 0.355 -1.657", "C -1.553 -0.226 -2.839", "C -0.874 0.539 -3.933", "O -2.175 -1.269 -3.013", "O -4.524 -0.250 -0.256", "O -3.960 -2.407 -1.495", "O -2.764 -3.681 0.397", "H 4.613 -1.750 1.500", "H 5.480 0.468 1.191", "H 3.742 -0.699 -1.824", "H 3.636 2.848 -1.396", "H 1.516 2.163 -2.287", "H 1.090 4.468 0.516", "H 1.953 3.400 3.839", "H 3.963 3.406 2.526", "H 3.647 0.245 4.359", "H 1.082 -2.057 3.385", "H 0.086 -0.099 4.265", "H 0.496 -1.847 -1.708", "H 1.440 -2.729 0.297", "H -1.756 2.525 0.240", "H -1.158 2.302 2.542", "H -3.220 -2.004 -2.061", "H -0.583 1.545 -3.608", "H 0.032 -0.021 -4.218", "H -1.538 0.587 -4.807", "H -3.541 -0.080 -0.322", "H -4.950 0.434 -0.796", "H -3.490 -2.958 -0.768", "H -4.352 -1.587 -1.009", "H -2.059 -4.266 0.076", "H -2.303 -2.990 0.906"], "saddle 3": ["Si 4.008 -0.704 1.431", "Si 3.101 -0.122 -0.650", "Si 3.094 2.214 -0.879", "Si 1.856 3.186 0.861", "Si 2.777 2.546 2.921", "Si 2.649 0.213 3.104", "Si 0.429 -0.457 2.698", "Si -0.626 0.153 0.592", "H -1.885 -0.548 1.186", "Si 0.896 -0.907 -0.858", "Si -0.384 2.486 0.732", "O -2.119 0.063 -0.461", "O -2.102 0.752 -1.982", "C -2.174 -0.112 -2.951", "C -1.966 0.507 -4.311", "O -2.361 -1.330 -2.824", "O -4.654 -0.779 0.107", "O -3.417 -2.744 -0.977", "O -1.666 -3.721 0.652", "H 4.052 -2.189 1.554", "H 5.409 -0.206 1.538", "H 3.928 -0.715 -1.743", "H 4.491 2.734 -0.862", "H 2.496 2.587 -2.193", "H 1.913 4.673 0.729", "H 2.014 3.194 4.025", "H 4.189 3.014 3.021", "H 3.144 -0.213 4.449", "H 0.395 -1.946 2.863", "H -0.395 0.072 3.832", "H 0.523 -0.777 -2.295", "H 0.890 -2.374 -0.561", "H -1.019 3.179 -0.428", "H -1.089 2.978 1.952", "H -2.928 -2.166 -1.668", "H -2.086 1.597 -4.290", "H -0.937 0.266 -4.625", "H -2.663 0.053 -5.029", "H -3.812 -0.269 0.018", "H -4.831 -0.821 1.060", "H -2.719 -3.130 -0.338", "H -3.993 -2.074 -0.457", "H -1.665 -4.692 0.654", "H -0.761 -3.470 0.401"]}, "notes_on_the_results": {"doubts": ["The structures' own method gives a barrier 41 kJ/mol lower, so ωB97M-V's own saddle may lie elsewhere."]}, "run_times": ["search by a learned potential (OrbMol-v2) plus a model of solvation, 2 runs (44 atoms): 590 to 1,202 s each on 32 vCPUs (AMD EPYC, Intel Xeon).", "convergence of saddles, with the descents to their ends, by B3LYP-D4 in C-PCM water, in PySCF, 4 runs (44 atoms): 2,365 to 6,297 s each on 32 vCPUs (AMD EPYC).", "relaxation of the lowest candidates by B3LYP-D4 in C-PCM water, in PySCF, 3 runs (44 atoms): 1,848 to 2,421 s each on 32 vCPUs (AMD EPYC, Intel Xeon).", "vibrations by B3LYP-D4 in C-PCM water, in PySCF, 20 runs (26 to 44 atoms): 543 to 3,080 s each on 32 vCPUs (AMD EPYC, Intel Xeon).", "def2-TZVPD single points in PySCF, in four functionals in SMD water, and in ωB97M-V also in C-PCM and a vacuum, 7 runs (44 atoms): 1,332 to 3,049 s each on 16 vCPUs (AMD EPYC, Intel Xeon).", "search by a learned potential (OrbMol-v2) plus a model of solvation, 4 runs (18 to 27 atoms): 37 to 634 s each on 16 vCPUs (AMD EPYC).", "relaxation of the lowest candidates by B3LYP-D4 in C-PCM water, in PySCF, 2 runs (26 to 27 atoms): 52 to 78 s each on 16 vCPUs (AMD EPYC).", "relaxation of the lowest candidates by B3LYP-D4 in C-PCM water, in PySCF, 3 runs (8 to 18 atoms): 30 to 246 s each on 4 vCPUs (AMD EPYC).", "vibrations by B3LYP-D4 in C-PCM water, in PySCF (18 atoms): 214 s on 16 vCPUs (AMD EPYC).", "search by a learned potential (OrbMol-v2) plus a model of solvation, 2 runs (8 to 9 atoms): 22 to 279 s each on 4 vCPUs (AMD EPYC).", "vibrations by B3LYP-D4 in C-PCM water, in PySCF, 2 runs (8 to 9 atoms): 50 to 58 s each on 4 vCPUs (AMD EPYC).", "def2-TZVPD single points in PySCF, in four functionals in SMD water, and in ωB97M-V also in C-PCM and a vacuum, 4 runs (8 to 26 atoms): 44 to 874 s each on 4 vCPUs (AMD EPYC).", "def2-TZVPD single points in PySCF, in four functionals in SMD water, and in ωB97M-V also in C-PCM and a vacuum (27 atoms): 598 s on 8 vCPUs (AMD EPYC)."]}